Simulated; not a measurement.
{"formula": "KNa3Au2Bi2", "space_group": "Pm", "property": "electric field gradients and quadrupole couplings", "method": {"name": "r²SCAN+rVV10", "program": "dft", "known_error": "These runs use's own PAW data, which differ from the ground state's."}, "notes": ["Spin–orbit coupling is left out, which can move the gradients at and beside Au and Bi. In our tests it moved some heavy elements' by next to nothing, and Bi's in Bi₂Se₃ by over half.", "The remaining notes are on the crystal's structure and ground state.", "The ground state's two gaps alone don't show whether spin–orbit coupling has inverted the bands.", "Without spin–orbit coupling, the gap in r²SCAN+rVV10 of a compound of Pb, Bi or Po can be far wider than the real one, as it is in PbTe and Bi₂Te₃.", "With spin–orbit coupling a gap in r²SCAN+rVV10 is usually too narrow, unless the bands are inverted, so it needn't be nearer the real one than the gap without."], "values": {"sites": {"K": {"Vzz_1e21_V_per_m2": -1.24, "asymmetry": 0.05, "isotope": "39K", "quadrupole_coupling_size_MHz": 1.8, "highest_NQR_line_MHz": 0.901}, "Na1": {"Vzz_1e21_V_per_m2": 0.4, "asymmetry": 0.67, "isotope": "23Na", "quadrupole_coupling_size_MHz": 0.994, "highest_NQR_line_MHz": 0.533}, "Na2": {"Vzz_1e21_V_per_m2": -0.38, "asymmetry": 0.13, "isotope": "23Na", "quadrupole_coupling_size_MHz": 0.959, "highest_NQR_line_MHz": 0.481}, "Na3": {"Vzz_1e21_V_per_m2": 0.36, "asymmetry": 0.48, "isotope": "23Na", "quadrupole_coupling_size_MHz": 0.915, "highest_NQR_line_MHz": 0.475}, "Au": {"Vzz_1e21_V_per_m2": -36.3, "asymmetry": 0.6, "isotope": "197Au", "quadrupole_coupling_size_MHz": 480, "highest_NQR_line_MHz": 254}, "Bi1": {"Vzz_1e21_V_per_m2": -43.8, "asymmetry": 0.24, "Vzz_axis": "at 85° to its shortest bond (to Au)", "isotope": "209Bi", "quadrupole_coupling_size_MHz": 447, "highest_NQR_line_MHz": 74.1}, "Bi2": {"Vzz_1e21_V_per_m2": 32.3, "asymmetry": 0.74, "Vzz_axis": "at 32° to its shortest bond (to Au)", "isotope": "209Bi", "quadrupole_coupling_size_MHz": 330, "highest_NQR_line_MHz": 52.5}}}, "structure": {"cell": {"a": 5.933, "b": 5.928, "c": 6.576, "beta": 103.38}, "sites": [["K", "1a", 0, 0, 0], ["Na", "1a", 0.3826, 0, 0.6667], ["Na", "1b", 0.0639, 0.5, 0.3009], ["Na", "1b", 0.6841, 0.5, 0.6203], ["Au", "2c", 0.5425, 0.2527, 0.1533], ["Bi", "1a", 0.8249, 0, 0.4637], ["Bi", "1b", 0.2512, 0.5, 0.8425]], "relaxed_in": "r²SCAN+rVV10", "starting_structure": "a calculated one from the Open Quantum Materials Database"}, "ground_state": {"method": "r²SCAN+rVV10", "program": "dft", "energy_above_hull_meV_per_atom": 18, "magnetic_order": "none"}, "notes_on_the_results": {"notes": ["The gradients are for atoms at rest. Vzz is the tensor's principal value of largest size. A coupling is the size of eQVzz/h, for the isotope's tabulated quadrupole moment Q (Stone, IAEA, INDC(NDS)-0833, 2021, and for Bi arXiv:2503.19488). A site's number counts its element's sites in the structure's order.", "By Löwdin's projections in the DFT code, Bi1's p orbital along the axis of Vzz holds 1.61 electrons, and the two across it 1.34 each on average; Bi2's p orbital along the axis of Vzz holds 1.29 electrons, and the two across it 1.50 each on average. These counts move charge from anions to cations, so they compare only between sites with like neighbours, and to about 0.03 electron. In our tests such counts followed large changes of a gradient, but not always those of about 10%.", "The gradient at Au is less sure than the known error says. Those of linear gold(I) were 11 to 38% too small, and those of square-planar gold(III) up to 1.9 mm/s off, most of all where the measured one is near zero."]}, "run_times": {"this_property": ["r²SCAN+rVV10 single point with electric field gradients (8 atoms, 168 k-points): 50 s on 4 vCPUs (Intel Xeon).", "r²SCAN+rVV10 single point (8 atoms, 168 k-points): 60 s on 4 vCPUs (Intel Xeon).", "Together these used 7.3 vCPU-minutes."]}}